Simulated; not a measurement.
{"material": "Cr on 4H-SiC(0001)", "family": "contacts to silicon carbide", "design": {"semiconductor": "4H-SiC", "face": "(0001)", "contact": "Cr"}, "name": "Cr on 4H-SiC(0001)", "semiconductor": "4H-SiC", "semiconductor_face": "(0001)", "contact": "Cr", "contact_structure": "bcc", "contact_space_group": "Im-3m", "spin": "none, so any magnetic order is left out", "terminating_element": null, "segregated_element": null, "method": "Periodic cells of alternating semiconductor and contact, each with two interfaces and its own orientation of the contact, which takes the strain. The learned potential PET-MAD chose each cell's endings and arrangement. Our DFT code then relaxed all but the semiconductor's middle in r²SCAN (PAW, 480 eV). A barrier joins r²SCAN's Fermi level to the bulk's HSE06 band edges through the electrostatic potential in that middle, with spin–orbit coupling in the valence edge. It is the named face's, and the interface energy is the mean of that face's and the opposite one's. The interface energy is against the bulk semiconductor and the strained contact, whose strain energy is the learned potential's, at the chemical potentials given, and against the pure element for any added atoms. A relaxation has settled once its forces are under 0.12 eV/Å and the next step promises under 0.03 eV, or once they are under 0.35 eV/Å and two steps have gained under 0.03 eV.", "check_against_measurements": {"summary": "This method failed its comparison with measurements on such contacts. Against 8 published barriers of cleanly laid or reacted contacts on bare 6H-SiC, it was 0.39 eV off (root mean square), and 0.18 eV too high on average. Seven more, on oxygen-covered 3C-SiC, were 0.71 eV too low. Over all 15, the difference between two contacts was 0.51 eV off, which is worse than the 0.41 eV of predicting none, and had the right sign in only 12 of 23 pairs that differ by 0.2 eV or more. Most compounds, and interface energies, are unchecked. The calculated gaps are 0.11 to 0.14 eV under the measured ones in Hara's thesis (Kyoto University). So these values are this method's, and aren't known to be a real contact's.", "properties": {}}, "notes": ["on this polar face the barrier is rough, as the potential's slope in the semiconductor's middle is followed in a straight line to the face", "every interface is clean and at 0 K; the search lets the outer 3 to 4 Å of each crystal mix, which for a reactive metal can take up most or all of the contact, as that may be only 11 Å thick", "the search is short and can miss the lowest arrangement, and the barriers have no image lowering or band bending", "the k-mesh is shifted to leave out the zone's centre, so states at a band's very edge aren't sampled; a negative barrier means that the Fermi level lies in the band, and its size is rough", "VASP supplied the band edges' small steps from the k-mesh to the true extrema, and the spin–orbit shift", "the search could add or remove outer atoms, so the element that meets the contact needn't be the one that usually ends this face"], "electron_barrier_eV": 1.5, "hole_barrier_eV": 1.63, "hse06_band_gap_eV": 3.14, "interface_energy_J_per_m2": 2.35, "values_are": "means over the cells", "cells_without_a_result": 0, "barrier_standard_error_eV": 0.27, "barrier_standard_error_is": "from these cells' scatter", "chemical_potentials_against_the_elements_eV": {"Si": -0.36, "C": -0.36, "Cr": 0.0}, "cells": [{"contact_face": "(310)", "contact_strains_percent": [-0.1, -2.8], "area_angstrom2": 49.2, "formula": "C51Cr54Si53", "electron_barrier_eV": 0.96, "hole_barrier_eV": 2.17, "interface_energy_J_per_m2": 2.33, "rough_electron_barrier_at_the_opposite_face_eV": 2.14, "k_mesh": [4, 4, 1], "largest_force_eV_per_angstrom": 0.08, "relaxation_settled": true, "thickest_mixed_layer_angstrom": 0.5, "contact_atoms": 54, "contact_atoms_over_3.6_angstrom_from_the_semiconductors": 27, "structure_from_the_learned_potential": {"lattice_angstrom": [[-6.152, 0.0, 0.0], [1.538, -7.991, 0.0], [-0.531, 1.913, 34.371]], "species": ["Cr", "Cr", "Cr", "Cr", "Cr", "Cr", "Cr", "Cr", "Cr", "Cr", "Cr", "Cr", "Si", "Cr", "Cr", "Si", "Si", "Si", "Si", "C", "C", "C", "C", "C", "C", "Si", "Si", "Si", "Si", "Si", "Si", "C", "C", "C", "C", "C", "C", "Si", "Si", "Si", "Si", "Si", "Si", "C", "C", "C", "C", "C", "C", "Si", "Si", "Si", "Si", "Si", "Si", "C", "C", "C", "C", "C", "C", "Si", "Si", "Si", "Si", "Si", "Si", "C", "C", "C", "C", "C", "C", "Si", "Si", "Si", "Si", "Si", "Si", "C", "C", "C", "C", "C", "C", "Si", "Si", "Si", "Si", "Si", "Si", "C", "C", "C", "C", "C", "C", "Si", "Si", "Si", "Si", "Si", "Si", "C", "C", "C", "C", "C", "C", "Si", "Si", "Si", "Si", "Si", "Si", "C", "C", "Cr", "Cr", "C", "Cr", "Cr", "Cr", "Cr", "Cr", "Cr", "Cr", "Cr", "Cr", "Cr", "Cr", "Cr", "Cr", "Cr", "Cr", "Cr", "Cr", "Cr", "Cr", "Cr", "Cr", "Cr", "Cr", "Cr", "Cr", "Cr", "Cr", "Cr", "Cr", "Cr", "Cr", "Cr", "Cr", "Cr", "Cr", "Cr", "Cr", "Cr"], "cartesian_positions_angstrom": [[-0.556, -4.134, -13.018], [-4.797, -6.151, -12.997], [-2.488, -2.127, -13.001], [-4.417, -0.155, -12.944], [-0.845, -6.395, -12.178], [-2.875, -4.316, -12.145], [-4.752, -2.293, -12.048], [-0.473, -0.314, -12.011], [-5.004, -4.512, -11.273], [-0.954, -2.493, -11.238], [-3.179, -6.492, -11.185], [-2.8, -0.574, -11.16], [-1.143, -4.726, -10.581], [0.973, -6.492, -10.092], [-4.881, -0.788, -10.11], [-3.19, -2.986, -10.002], [-1.504, -6.847, -9.564], [-1.117, -0.836, -9.53], [0.448, -3.073, -9.535], [-3.063, -3.507, -8.025], [-4.677, -6.232, -7.968], [-4.643, -0.891, -7.904], [0.048, -3.516, -7.787], [-1.561, -6.276, -7.792], [-1.51, -0.907, -7.724], [-1.539, -4.43, -7.342], [-4.576, -4.479, -7.328], [-3.164, -7.124, -7.292], [-3.107, -1.76, -7.275], [0.018, -7.098, -7.188], [0.044, -1.757, -7.138], [-0.0, -7.098, -5.311], [-1.542, -4.434, -5.404], [-3.095, -7.106, -5.358], [-4.592, -4.45, -5.386], [0.008, -1.777, -5.282], [-3.085, -1.779, -5.358], [-4.61, -6.212, -4.725], [0.01, -3.567, -4.744], [-1.554, -6.211, -4.745], [-3.074, -3.553, -4.744], [-4.608, -0.881, -4.717], [-1.545, -0.891, -4.718], [-4.614, -6.215, -2.836], [0.0, -3.552, -2.836], [-1.538, -6.215, -2.836], [-3.076, -3.552, -2.836], [-4.614, -0.888, -2.836], [-1.538, -0.888, -2.836], [-3.076, -5.327, -2.205], [-4.614, -2.664, -2.205], [0.0, -5.327, -2.205], [-1.538, -2.664, -2.205], [-1.538, -7.991, -2.205], [0.0, 0.0, -2.205], [-3.076, -5.327, -0.312], [-4.614, -2.664, -0.312], [0.0, -5.327, -0.312], [-1.538, -2.664, -0.312], [-1.538, -7.991, -0.312], [0.0, 0.0, -0.312], [-4.614, -6.215, 0.312], [0.0, -3.552, 0.312], [-1.538, -6.215, 0.312], [-3.076, -3.552, 0.312], [-4.614, -0.888, 0.312], [-1.538, -0.888, 0.312], [-4.614, -6.215, 2.199], [0.0, -3.552, 2.199], [-1.538, -6.215, 2.199], [-3.076, -3.552, 2.199], [-4.614, -0.888, 2.199], [-1.538, -0.888, 2.199], [0.0, -7.103, 2.83], [-1.538, -4.44, 2.83], [-3.076, -7.103, 2.83], [-4.614, -4.44, 2.83], [0.0, -1.776, 2.83], [-3.076, -1.776, 2.83], [-0.002, -7.103, 4.732], [-1.537, -4.44, 4.736], [-3.075, -7.102, 4.724], [-4.612, -4.432, 4.733], [0.0, -1.77, 4.73], [-3.072, -1.78, 4.73], [-4.612, -6.21, 5.335], [-0.002, -3.542, 5.348], [-1.542, -6.219, 5.35], [-3.071, -3.553, 5.359], [-4.606, -0.888, 5.339], [-1.542, -0.889, 5.349], [-4.613, -6.207, 7.219], [-4.601, -0.885, 7.229], [-0.002, -3.536, 7.246], [-1.544, -0.891, 7.252], [-1.547, -6.225, 7.255], [-3.069, -3.556, 7.277], [-6.14, 0.006, 7.823], [-0.001, -5.321, 7.832], [-4.611, -2.65, 7.871], [-3.086, -5.342, 7.884], [-1.534, -2.656, 7.892], [-3.08, -0.008, 7.888], [-4.589, -7.972, 9.675], [-0.013, -5.304, 9.703], [-4.609, -2.632, 9.763], [-3.089, -5.34, 9.819], [-1.528, -7.981, 9.828], [-1.549, -2.639, 9.848], [-1.467, -0.816, 10.346], [0.015, -3.546, 10.365], [-1.505, -6.19, 10.352], [-4.696, -6.244, 10.395], [-3.114, -3.556, 10.408], [-4.664, -0.871, 10.492], [-1.299, -6.168, 12.231], [-1.03, -0.422, 12.237], [-1.286, -2.42, 12.247], [-3.08, -0.196, 12.251], [-3.106, -3.881, 12.262], [-3.309, -5.956, 12.3], [-5.186, -4.064, 12.537], [0.539, -6.479, 13.002], [-5.354, -0.5, 13.058], [-1.377, -4.469, 13.258], [-3.408, -2.329, 13.367], [0.48, -2.624, 14.16], [-1.45, -0.686, 14.164], [-1.821, -6.68, 14.16], [-3.712, -4.639, 14.215], [-4.091, -6.852, 14.965], [-3.711, -0.81, 15.05], [0.161, -4.864, 15.078], [-1.774, -2.831, 15.086], [0.191, -1.026, 15.924], [-4.04, -3.03, 15.99], [-0.184, -7.026, 15.907], [-2.121, -5.044, 15.946], [-0.148, -3.237, 16.86], [-4.38, -5.242, 16.863], [-2.07, -1.232, 16.86], [-2.458, -7.234, 16.849], [-0.492, -5.435, 17.767], [1.436, -7.426, 17.741], [-2.412, -3.434, 17.771], [-4.333, -1.431, 17.76], [-0.829, -7.62, 18.657], [-0.448, -1.626, 18.664], [-2.757, -5.632, 18.667], [-4.677, -3.629, 18.674], [-2.709, -1.824, 19.556], [-0.784, -3.828, 19.554], [-3.102, -7.822, 19.578], [1.132, -5.829, 19.598], [-3.055, -4.032, 20.474], [-1.135, -6.024, 20.49], [-4.971, -2.024, 20.45], [-0.74, -0.026, 20.473]]}, "structure_relaxed_in_r2scan": {"lattice_angstrom": [[-6.152, 0.0, 0.0], [1.538, -7.991, 0.0], [-0.577, 1.856, 34.45]], "species": ["Cr", "Cr", "Cr", "Cr", "Cr", "Cr", "Cr", "Cr", "Cr", "Cr", "Cr", "Cr", "Si", "Cr", "Cr", "Si", "Si", "Si", "Si", "C", "C", "C", "C", "C", "C", "Si", "Si", "Si", "Si", "Si", "Si", "C", "C", "C", "C", "C", "C", "Si", "Si", "Si", "Si", "Si", "Si", "C", "C", "C", "C", "C", "C", "Si", "Si", "Si", "Si", "Si", "Si", "C", "C", "C", "C", "C", "C", "Si", "Si", "Si", "Si", "Si", "Si", "C", "C", "C", "C", "C", "C", "Si", "Si", "Si", "Si", "Si", "Si", "C", "C", "C", "C", "C", "C", "Si", "Si", "Si", "Si", "Si", "Si", "C", "C", "C", "C", "C", "C", "Si", "Si", "Si", "Si", "Si", "Si", "C", "C", "C", "C", "C", "C", "Si", "Si", "Si", "Si", "Si", "Si", "C", "C", "Cr", "Cr", "C", "Cr", "Cr", "Cr", "Cr", "Cr", "Cr", "Cr", "Cr", "Cr", "Cr", "Cr", "Cr", "Cr", "Cr", "Cr", "Cr", "Cr", "Cr", "Cr", "Cr", "Cr", "Cr", "Cr", "Cr", "Cr", "Cr", "Cr", "Cr", "Cr", "Cr", "Cr", "Cr", "Cr", "Cr", "Cr", "Cr", "Cr", "Cr"], "cartesian_positions_angstrom": [[-0.581, -4.161, -13.022], [-4.812, -6.16, -13.036], [-2.52, -2.134, -13.02], [-4.445, -0.162, -12.99], [-0.885, -6.417, -12.176], [-2.905, -4.329, -12.172], [-4.758, -2.33, -12.051], [-0.507, -0.336, -12.073], [-5.053, -4.575, -11.273], [-0.955, -2.525, -11.268], [-3.251, -6.531, -11.202], [-2.83, -0.585, -11.168], [-1.201, -4.749, -10.588], [0.998, -6.487, -10.042], [-4.895, -0.816, -10.127], [-3.179, -3.002, -9.999], [-1.615, -6.877, -9.582], [-1.149, -0.873, -9.56], [0.42, -3.124, -9.546], [-3.073, -3.507, -8.023], [-4.676, -6.226, -7.957], [-4.652, -0.894, -7.894], [0.036, -3.515, -7.796], [-1.563, -6.275, -7.822], [-1.514, -0.906, -7.747], [-1.548, -4.431, -7.34], [-4.587, -4.469, -7.315], [-3.165, -7.129, -7.278], [-3.109, -1.764, -7.271], [0.012, -7.102, -7.199], [0.032, -1.758, -7.142], [-0.002, -7.102, -5.319], [-1.542, -4.44, -5.402], [-3.094, -7.11, -5.356], [-4.595, -4.45, -5.381], [0.003, -1.778, -5.285], [-3.083, -1.782, -5.356], [-4.611, -6.214, -4.725], [0.006, -3.565, -4.742], [-1.553, -6.214, -4.743], [-3.073, -3.556, -4.743], [-4.611, -0.886, -4.717], [-1.546, -0.891, -4.717], [-4.614, -6.215, -2.836], [0.0, -3.552, -2.836], [-1.538, -6.215, -2.836], [-3.076, -3.552, -2.836], [-4.614, -0.888, -2.836], [-1.538, -0.888, -2.836], [-3.076, -5.327, -2.205], [-4.614, -2.664, -2.205], [0.0, -5.327, -2.205], [-1.538, -2.664, -2.205], [-1.538, -7.991, -2.205], [0.0, 0.0, -2.205], [-3.076, -5.327, -0.312], [-4.614, -2.664, -0.312], [0.0, -5.327, -0.312], [-1.538, -2.664, -0.312], [-1.538, -7.991, -0.312], [0.0, 0.0, -0.312], [-4.614, -6.215, 0.312], [0.0, -3.552, 0.312], [-1.538, -6.215, 0.312], [-3.076, -3.552, 0.312], [-4.614, -0.888, 0.312], [-1.538, -0.888, 0.312], [-4.614, -6.215, 2.199], [0.0, -3.552, 2.199], [-1.538, -6.215, 2.199], [-3.076, -3.552, 2.199], [-4.614, -0.888, 2.199], [-1.538, -0.888, 2.199], [0.0, -7.103, 2.83], [-1.538, -4.44, 2.83], [-3.076, -7.103, 2.83], [-4.614, -4.44, 2.83], [0.0, -1.776, 2.83], [-3.076, -1.776, 2.83], [0.003, -7.102, 4.732], [-1.533, -4.439, 4.734], [-3.072, -7.1, 4.723], [-4.61, -4.431, 4.734], [0.004, -1.771, 4.732], [-3.069, -1.778, 4.728], [-4.608, -6.207, 5.342], [0.002, -3.54, 5.357], [-1.536, -6.216, 5.352], [-3.066, -3.549, 5.362], [-4.602, -0.882, 5.344], [-1.537, -0.887, 5.354], [-4.609, -6.205, 7.225], [-4.597, -0.88, 7.231], [0.002, -3.534, 7.256], [-1.536, -0.888, 7.255], [-1.537, -6.22, 7.25], [-3.063, -3.546, 7.273], [-6.134, 0.01, 7.84], [0.005, -5.316, 7.852], [-4.605, -2.642, 7.88], [-3.075, -5.333, 7.878], [-1.53, -2.649, 7.912], [-3.071, 0.001, 7.893], [-4.586, -7.97, 9.693], [-0.014, -5.308, 9.729], [-4.608, -2.623, 9.76], [-3.082, -5.328, 9.785], [-1.522, -7.972, 9.83], [-1.553, -2.632, 9.875], [-1.463, -0.805, 10.38], [0.026, -3.538, 10.395], [-1.519, -6.181, 10.387], [-4.67, -6.235, 10.401], [-3.136, -3.56, 10.435], [-4.646, -0.873, 10.491], [-1.411, -6.242, 12.266], [-1.117, -0.505, 12.259], [-1.377, -2.518, 12.284], [-3.168, -0.276, 12.344], [-3.223, -3.965, 12.275], [-3.41, -6.019, 12.403], [-5.288, -4.203, 12.556], [0.435, -6.576, 13.068], [-5.428, -0.604, 13.12], [-1.473, -4.533, 13.304], [-3.482, -2.432, 13.402], [0.41, -2.72, 14.209], [-1.506, -0.772, 14.199], [-1.896, -6.777, 14.192], [-3.788, -4.733, 14.254], [-4.17, -6.937, 15.022], [-3.804, -0.909, 15.112], [0.076, -4.938, 15.114], [-1.851, -2.911, 15.127], [0.122, -1.116, 15.993], [-4.112, -3.106, 16.047], [-0.26, -7.114, 15.965], [-2.19, -5.122, 16.014], [-0.221, -3.316, 16.911], [-4.448, -5.328, 16.905], [-2.143, -1.316, 16.914], [-2.52, -7.308, 16.907], [-0.555, -5.51, 17.823], [1.363, -7.512, 17.81], [-2.483, -3.52, 17.816], [-4.406, -1.52, 17.814], [-0.906, -7.707, 18.72], [-0.523, -1.718, 18.727], [-2.827, -5.711, 18.733], [-4.744, -3.712, 18.732], [-2.78, -1.898, 19.606], [-0.851, -3.907, 19.608], [-3.169, -7.894, 19.642], [1.064, -5.914, 19.63], [-3.113, -4.111, 20.511], [-1.19, -6.101, 20.543], [-5.034, -2.102, 20.509], [-0.796, -0.105, 20.553]]}}, {"contact_face": "(110)", "contact_strains_percent": [0.9, -4.4], "area_angstrom2": 65.5, "formula": "C72Cr83Si81", "electron_barrier_eV": 1.73, "hole_barrier_eV": 1.41, "interface_energy_J_per_m2": 2.35, "rough_electron_barrier_at_the_opposite_face_eV": 0.72, "k_mesh": [4, 4, 1], "largest_force_eV_per_angstrom": 0.094, "relaxation_settled": true, "thickest_mixed_layer_angstrom": 0.3, "contact_atoms": 83, "contact_atoms_over_3.6_angstrom_from_the_semiconductors": 56, "structure_from_the_learned_potential": {"lattice_angstrom": [[-6.152, 0.0, 0.0], [3.076, -10.655, 0.0], [0.759, 4.031, 38.949]], "species": ["Cr", "Cr", "Cr", "Cr", "Cr", "Cr", "Cr", "Cr", "Cr", "Cr", "Cr", "Cr", "Cr", "Cr", "Cr", "Cr", "Cr", "Cr", "Cr", "Cr", "Cr", "Cr", "Cr", "Cr", "Si", "Si", "Si", "Si", "Si", "Si", "Si", "Si", "C", "C", "C", "C", "C", "C", "C", "C", "Si", "Si", "Si", "Si", "Si", "Si", "Si", "Si", "C", "C", "C", "C", "C", "C", "C", "C", "Si", "Si", "Si", "Si", "Si", "Si", "Si", "Si", "C", "C", "C", "C", "C", "C", "C", "C", "Si", "Si", "Si", "Si", "Si", "Si", "Si", "Si", "C", "C", "C", "C", "C", "C", "C", "C", "Si", "Si", "Si", "Si", "Si", "Si", "Si", "Si", "C", "C", "C", "C", "C", "C", "C", "C", "Si", "Si", "Si", "Si", "Si", "Si", "Si", "Si", "C", "C", "C", "C", "C", "C", "C", "C", "Si", "Si", "Si", "Si", "Si", "Si", "Si", "Si", "C", "C", "C", "C", "C", "C", "C", "C", "Si", "Si", "Si", "Si", "Si", "Si", "Si", "Si", "C", "C", "C", "C", "C", "C", "C", "C", "Si", "Si", "Si", "Si", "Si", "Si", "Si", "Si", "C", "C", "C", "C", "C", "C", "C", "C", "Si", "Si", "Si", "Si", "Si", "Si", "Si", "Si", "Cr", "Cr", "Cr", "Cr", "Cr", "Cr", "Cr", "Cr", "Cr", "Si", "Cr", "Cr", "Cr", "Cr", "Cr", "Cr", "Cr", "Cr", "Cr", "Cr", "Cr", "Cr", "Cr", "Cr", "Cr", "Cr", "Cr", "Cr", "Cr", "Cr", "Cr", "Cr", "Cr", "Cr", "Cr", "Cr", "Cr", "Cr", "Cr", "Cr", "Cr", "Cr", "Cr", "Cr", "Cr", "Cr", "Cr", "Cr", "Cr", "Cr", "Cr", "Cr", "Cr", "Cr", "Cr", "Cr", "Cr", "Cr", "Cr", "Cr"], "cartesian_positions_angstrom": [[-2.013, -6.342, -16.244], [0.32, -7.276, -16.223], [-0.408, -4.586, -16.171], [-4.265, -5.464, -16.18], [-5.056, -2.807, -16.142], [-3.612, -8.148, -16.162], [-1.27, -9.027, -16.14], [-1.233, -1.924, -16.119], [-2.764, -3.677, -16.123], [-5.896, -0.147, -16.117], [-3.542, -1.025, -16.084], [1.053, -9.93, -16.075], [-1.649, -7.601, -14.335], [-0.043, -6.012, -14.284], [-3.927, -6.777, -14.207], [-0.767, -3.312, -14.137], [-2.262, -5.014, -14.132], [-5.477, -1.482, -14.097], [-0.985, -10.327, -14.089], [-3.171, -2.356, -14.055], [0.573, -8.617, -14.029], [-4.634, -4.204, -14.015], [-3.202, -9.356, -14.008], [-1.61, -0.633, -13.974], [-0.279, -4.869, -12.33], [-1.4, -8.558, -12.315], [-3.458, -5.505, -12.256], [-4.698, -2.698, -12.236], [-1.681, -2.428, -12.235], [-5.998, -0.148, -12.229], [1.808, -7.93, -12.21], [0.303, -10.45, -12.185], [-0.071, -5.283, -10.457], [-1.502, -8.059, -10.454], [-3.143, -5.337, -10.416], [-1.571, -2.63, -10.375], [-4.639, -2.661, -10.374], [-6.111, -0.027, -10.359], [1.579, -7.99, -10.354], [0.066, -10.644, -10.345], [-1.572, -6.241, -9.854], [-3.101, -3.56, -9.771], [1.481, -6.201, -9.772], [-0.036, -3.536, -9.746], [-4.572, -0.89, -9.737], [-3.04, -8.897, -9.741], [0.036, -8.874, -9.727], [-1.504, -0.885, -9.698], [-1.554, -6.228, -7.943], [-3.083, -3.559, -7.893], [1.508, -6.208, -7.895], [-0.013, -3.549, -7.879], [-3.063, -8.885, -7.872], [-4.593, -0.892, -7.867], [0.01, -8.876, -7.863], [-1.522, -0.889, -7.843], [-3.087, -7.099, -7.26], [-1.548, -4.454, -7.257], [-0.019, -7.098, -7.245], [-4.624, -4.439, -7.241], [-3.064, -1.786, -7.225], [-1.526, -9.769, -7.224], [0.014, -1.779, -7.22], [1.548, -9.764, -7.219], [1.541, -9.765, -5.342], [-0.008, -7.1, -5.358], [-1.541, -4.446, -5.365], [-1.535, -9.768, -5.345], [-3.081, -7.1, -5.367], [-4.616, -4.44, -5.356], [0.007, -1.778, -5.343], [-3.071, -1.78, -5.345], [-3.073, -8.875, -4.72], [1.534, -6.215, -4.724], [-0.002, -3.556, -4.722], [0.0, -8.876, -4.718], [-1.544, -6.216, -4.722], [-3.076, -3.557, -4.721], [-4.609, -0.89, -4.715], [-1.534, -0.889, -4.716], [-3.076, -8.879, -2.836], [1.538, -6.215, -2.836], [0.0, -3.552, -2.836], [0.0, -8.879, -2.836], [-1.538, -6.215, -2.836], [-3.076, -3.552, -2.836], [-4.614, -0.888, -2.836], [-1.538, -0.888, -2.836], [-1.538, -7.991, -2.205], [-3.076, -5.327, -2.205], [-4.614, -2.664, -2.205], [1.538, -7.991, -2.205], [0.0, -5.327, -2.205], [-1.538, -2.664, -2.205], [-3.076, 0.0, -2.205], [0.0, 0.0, -2.205], [-1.538, -7.991, -0.312], [-3.076, -5.327, -0.312], [-4.614, -2.664, -0.312], [1.538, -7.991, -0.312], [0.0, -5.327, -0.312], [-1.538, -2.664, -0.312], [-3.076, 0.0, -0.312], [0.0, 0.0, -0.312], [-3.076, -8.879, 0.312], [1.538, -6.215, 0.312], [0.0, -3.552, 0.312], [0.0, -8.879, 0.312], [-1.538, -6.215, 0.312], [-3.076, -3.552, 0.312], [-4.614, -0.888, 0.312], [-1.538, -0.888, 0.312], [-3.076, -8.879, 2.199], [1.538, -6.215, 2.199], [0.0, -3.552, 2.199], [0.0, -8.879, 2.199], [-1.538, -6.215, 2.199], [-3.076, -3.552, 2.199], [-4.614, -0.888, 2.199], [-1.538, -0.888, 2.199], [1.538, -9.767, 2.83], [0.0, -7.103, 2.83], [-1.538, -4.44, 2.83], [-1.538, -9.767, 2.83], [-3.076, -7.103, 2.83], [-4.614, -4.44, 2.83], [0.0, -1.776, 2.83], [-3.076, -1.776, 2.83], [1.537, -9.763, 4.73], [0.005, -7.102, 4.731], [-1.536, -4.442, 4.723], [-1.538, -9.764, 4.728], [-3.072, -7.103, 4.725], [-4.611, -4.44, 4.721], [-0.003, -1.773, 4.722], [-3.079, -1.775, 4.724], [-3.075, -8.875, 5.354], [1.546, -6.213, 5.351], [0.002, -3.551, 5.342], [-0.001, -8.878, 5.357], [-1.535, -6.217, 5.354], [-3.073, -3.554, 5.348], [-4.618, -0.886, 5.35], [-1.543, -0.887, 5.349], [0.004, -3.551, 7.219], [-3.069, -3.556, 7.232], [-1.55, -0.885, 7.234], [-4.626, -0.884, 7.236], [1.555, -6.21, 7.242], [-1.529, -6.22, 7.25], [-3.08, -8.869, 7.25], [-0.005, -8.878, 7.259], [-4.61, -2.667, 7.857], [0.016, -5.32, 7.856], [-1.531, -2.665, 7.865], [3.056, -10.651, 7.869], [1.533, -7.978, 7.874], [-1.542, -7.99, 7.884], [-3.089, -0.012, 7.88], [-3.058, -5.32, 7.886], [-1.521, -2.669, 9.736], [-4.601, -2.67, 9.732], [0.03, -5.323, 9.732], [3.027, -10.64, 9.753], [-3.104, -0.026, 9.786], [1.514, -7.972, 9.782], [-3.042, -5.321, 9.804], [-1.546, -7.994, 9.826], [-0.011, -8.912, 10.388], [-3.117, -8.863, 10.394], [-4.689, -0.912, 10.393], [0.031, -3.549, 10.41], [-1.474, -6.201, 10.42], [-3.047, -3.536, 10.448], [1.543, -6.172, 10.444], [-1.554, -0.923, 10.472], [-1.633, -8.085, 12.354], [-3.153, -9.984, 12.628], [-2.438, -5.399, 12.585], [-3.929, -0.185, 12.649], [-3.878, -7.226, 12.658], [-0.05, -6.339, 12.684], [-5.478, -1.882, 12.736], [-4.726, -4.493, 12.728], [-0.879, -3.634, 12.758], [0.692, -9.026, 12.778], [-3.133, -2.752, 12.821], [-1.649, -0.971, 12.878], [-3.515, -8.551, 14.603], [-1.227, -9.415, 14.624], [-2.018, -6.776, 14.639], [-0.518, -4.997, 14.654], [0.247, -7.616, 14.648], [-4.301, -5.884, 14.662], [-5.819, -0.553, 14.724], [-5.092, -3.229, 14.735], [-2.796, -4.117, 14.733], [-1.222, -2.342, 14.772], [-3.569, -1.426, 14.779], [1.079, -10.327, 14.772], [-5.471, -1.885, 16.751], [-3.169, -2.779, 16.748], [-0.864, -3.67, 16.736], [-4.723, -4.562, 16.719], [-2.405, -5.448, 16.71], [-0.1, -6.332, 16.694], [-3.937, -7.219, 16.69], [-1.637, -8.104, 16.695], [0.686, -8.981, 16.707], [-3.137, -9.866, 16.717], [-3.933, -0.104, 16.739], [-1.615, -0.992, 16.741], [-5.096, -3.226, 18.748], [-2.793, -4.116, 18.747], [-0.488, -5.005, 18.748], [-4.331, -5.891, 18.746], [-2.018, -6.774, 18.744], [0.29, -7.659, 18.743], [-3.546, -8.542, 18.748], [-1.236, -9.427, 18.75], [1.074, -10.314, 18.749], [-5.85, -0.548, 18.751], [-3.542, -1.44, 18.753], [-1.241, -2.334, 18.752], [-4.725, -4.561, 20.769], [-2.419, -5.45, 20.786], [-0.101, -6.335, 20.798], [-3.95, -7.216, 20.793], [-1.626, -8.098, 20.799], [0.687, -8.985, 20.79], [-3.16, -9.869, 20.784], [-3.916, -0.101, 20.769], [-1.612, -0.991, 20.768], [-5.459, -1.881, 20.752], [-3.171, -2.78, 20.746], [-0.875, -3.674, 20.758]]}, "structure_relaxed_in_r2scan": {"lattice_angstrom": [[-6.152, 0.0, 0.0], [3.076, -10.655, 0.0], [0.758, 4.077, 39.032]], "species": ["Cr", "Cr", "Cr", "Cr", "Cr", "Cr", "Cr", "Cr", "Cr", "Cr", "Cr", "Cr", "Cr", "Cr", "Cr", "Cr", "Cr", "Cr", "Cr", "Cr", "Cr", "Cr", "Cr", "Cr", "Si", "Si", "Si", "Si", "Si", "Si", "Si", "Si", "C", "C", "C", "C", "C", "C", "C", "C", "Si", "Si", "Si", "Si", "Si", "Si", "Si", "Si", "C", "C", "C", "C", "C", "C", "C", "C", "Si", "Si", "Si", "Si", "Si", "Si", "Si", "Si", "C", "C", "C", "C", "C", "C", "C", "C", "Si", "Si", "Si", "Si", "Si", "Si", "Si", "Si", "C", "C", "C", "C", "C", "C", "C", "C", "Si", "Si", "Si", "Si", "Si", "Si", "Si", "Si", "C", "C", "C", "C", "C", "C", "C", "C", "Si", "Si", "Si", "Si", "Si", "Si", "Si", "Si", "C", "C", "C", "C", "C", "C", "C", "C", "Si", "Si", "Si", "Si", "Si", "Si", "Si", "Si", "C", "C", "C", "C", "C", "C", "C", "C", "Si", "Si", "Si", "Si", "Si", "Si", "Si", "Si", "C", "C", "C", "C", "C", "C", "C", "C", "Si", "Si", "Si", "Si", "Si", "Si", "Si", "Si", "C", "C", "C", "C", "C", "C", "C", "C", "Si", "Si", "Si", "Si", "Si", "Si", "Si", "Si", "Cr", "Cr", "Cr", "Cr", "Cr", "Cr", "Cr", "Cr", "Cr", "Si", "Cr", "Cr", "Cr", "Cr", "Cr", "Cr", "Cr", "Cr", "Cr", "Cr", "Cr", "Cr", "Cr", "Cr", "Cr", "Cr", "Cr", "Cr", "Cr", "Cr", "Cr", "Cr", "Cr", "Cr", "Cr", "Cr", "Cr", "Cr", "Cr", "Cr", "Cr", "Cr", "Cr", "Cr", "Cr", "Cr", "Cr", "Cr", "Cr", "Cr", "Cr", "Cr", "Cr", "Cr", "Cr", "Cr", "Cr", "Cr", "Cr", "Cr"], "cartesian_positions_angstrom": [[-2.019, -6.346, -16.245], [0.296, -7.283, -16.231], [-0.435, -4.592, -16.178], [-4.286, -5.469, -16.176], [-5.075, -2.816, -16.139], [-3.603, -8.148, -16.176], [-1.293, -9.035, -16.17], [-1.238, -1.929, -16.123], [-2.751, -3.685, -16.147], [-5.892, -0.149, -16.123], [-3.568, -1.033, -16.11], [1.023, -9.938, -16.098], [-1.668, -7.613, -14.338], [-0.062, -6.008, -14.282], [-3.939, -6.799, -14.215], [-0.782, -3.316, -14.119], [-2.276, -5.027, -14.145], [-5.495, -1.489, -14.085], [-1.002, -10.338, -14.07], [-3.166, -2.371, -14.08], [0.553, -8.614, -14.069], [-4.629, -4.194, -14.08], [-3.244, -9.387, -14.024], [-1.627, -0.616, -14.02], [-0.231, -4.878, -12.331], [-1.398, -8.526, -12.321], [-3.51, -5.464, -12.289], [-4.671, -2.684, -12.248], [-1.682, -2.416, -12.242], [-6.011, -0.156, -12.228], [1.804, -7.965, -12.234], [0.282, -10.493, -12.199], [-0.064, -5.273, -10.455], [-1.496, -8.051, -10.454], [-3.148, -5.325, -10.435], [-1.571, -2.623, -10.372], [-4.639, -2.656, -10.372], [-6.111, -0.024, -10.352], [1.586, -7.988, -10.364], [0.064, -10.645, -10.346], [-1.574, -6.23, -9.876], [-3.102, -3.553, -9.78], [1.487, -6.198, -9.782], [-0.035, -3.529, -9.753], [-4.574, -0.889, -9.742], [-3.035, -8.894, -9.753], [0.041, -8.875, -9.745], [-1.506, -0.883, -9.708], [-1.555, -6.225, -7.946], [-3.084, -3.556, -7.89], [1.508, -6.208, -7.894], [-0.013, -3.546, -7.875], [-3.06, -8.885, -7.873], [-4.592, -0.891, -7.863], [0.014, -8.877, -7.869], [-1.521, -0.886, -7.843], [-3.086, -7.1, -7.267], [-1.55, -4.453, -7.263], [-0.02, -7.1, -7.254], [-4.625, -4.44, -7.246], [-3.063, -1.784, -7.229], [-1.524, -9.769, -7.23], [0.013, -1.777, -7.224], [1.55, -9.764, -7.225], [1.542, -9.766, -5.342], [-0.009, -7.102, -5.36], [-1.541, -4.448, -5.364], [-1.534, -9.77, -5.345], [-3.081, -7.102, -5.368], [-4.617, -4.442, -5.355], [0.007, -1.78, -5.341], [-3.07, -1.784, -5.344], [-3.073, -8.876, -4.721], [1.533, -6.217, -4.726], [-0.002, -3.557, -4.722], [0.001, -8.877, -4.719], [-1.544, -6.217, -4.724], [-3.076, -3.558, -4.722], [-4.608, -0.891, -4.715], [-1.534, -0.889, -4.717], [-3.076, -8.879, -2.836], [1.538, -6.215, -2.836], [0.0, -3.552, -2.836], [0.0, -8.879, -2.836], [-1.538, -6.215, -2.836], [-3.076, -3.552, -2.836], [-4.614, -0.888, -2.836], [-1.538, -0.888, -2.836], [-1.538, -7.991, -2.205], [-3.076, -5.327, -2.205], [-4.614, -2.664, -2.205], [1.538, -7.991, -2.205], [0.0, -5.327, -2.205], [-1.538, -2.664, -2.205], [-3.076, 0.0, -2.205], [0.0, 0.0, -2.205], [-1.538, -7.991, -0.312], [-3.076, -5.327, -0.312], [-4.614, -2.664, -0.312], [1.538, -7.991, -0.312], [0.0, -5.327, -0.312], [-1.538, -2.664, -0.312], [-3.076, 0.0, -0.312], [0.0, 0.0, -0.312], [-3.076, -8.879, 0.312], [1.538, -6.215, 0.312], [0.0, -3.552, 0.312], [0.0, -8.879, 0.312], [-1.538, -6.215, 0.312], [-3.076, -3.552, 0.312], [-4.614, -0.888, 0.312], [-1.538, -0.888, 0.312], [-3.076, -8.879, 2.199], [1.538, -6.215, 2.199], [0.0, -3.552, 2.199], [0.0, -8.879, 2.199], [-1.538, -6.215, 2.199], [-3.076, -3.552, 2.199], [-4.614, -0.888, 2.199], [-1.538, -0.888, 2.199], [1.538, -9.767, 2.83], [0.0, -7.103, 2.83], [-1.538, -4.44, 2.83], [-1.538, -9.767, 2.83], [-3.076, -7.103, 2.83], [-4.614, -4.44, 2.83], [0.0, -1.776, 2.83], [-3.076, -1.776, 2.83], [1.539, -9.773, 4.724], [0.004, -7.11, 4.726], [-1.536, -4.448, 4.719], [-1.537, -9.773, 4.722], [-3.072, -7.11, 4.72], [-4.61, -4.448, 4.717], [-0.001, -1.783, 4.719], [-3.076, -1.784, 4.719], [-3.073, -8.883, 5.355], [1.546, -6.22, 5.354], [0.003, -3.56, 5.348], [0.001, -8.885, 5.357], [-1.535, -6.222, 5.355], [-3.074, -3.56, 5.352], [-4.614, -0.895, 5.352], [-1.539, -0.896, 5.355], [0.004, -3.564, 7.226], [-3.072, -3.563, 7.234], [-1.543, -0.893, 7.239], [-4.62, -0.89, 7.232], [1.554, -6.222, 7.242], [-1.53, -6.222, 7.248], [-3.076, -8.878, 7.243], [-0.001, -8.883, 7.251], [-4.613, -2.668, 7.86], [0.018, -5.335, 7.873], [-1.532, -2.676, 7.87], [3.068, -10.656, 7.876], [1.54, -7.99, 7.884], [-1.539, -7.992, 7.883], [-3.084, -0.013, 7.884], [-3.062, -5.328, 7.891], [-1.526, -2.674, 9.747], [-4.608, -2.662, 9.736], [0.027, -5.32, 9.761], [3.057, -10.65, 9.756], [-3.086, -0.013, 9.783], [1.526, -7.986, 9.788], [-3.061, -5.32, 9.804], [-1.539, -7.976, 9.804], [-0.017, -8.904, 10.385], [-3.088, -8.872, 10.427], [-4.654, -0.9, 10.433], [0.025, -3.536, 10.432], [-1.5, -6.193, 10.454], [-3.066, -3.528, 10.455], [1.545, -6.2, 10.462], [-1.538, -0.915, 10.473], [-1.686, -8.08, 12.526], [-3.209, -9.86, 12.724], [-2.418, -5.369, 12.681], [-3.981, -0.15, 12.741], [-3.927, -7.163, 12.745], [-0.102, -6.252, 12.723], [-5.478, -1.846, 12.754], [-4.713, -4.423, 12.753], [-0.878, -3.577, 12.791], [0.648, -8.968, 12.797], [-3.126, -2.715, 12.801], [-1.671, -0.938, 12.88], [-3.586, -8.516, 14.686], [-1.251, -9.356, 14.677], [-2.045, -6.715, 14.698], [-0.511, -4.949, 14.709], [0.247, -7.571, 14.716], [-4.324, -5.838, 14.725], [-5.864, -0.527, 14.771], [-5.098, -3.187, 14.755], [-2.807, -4.064, 14.763], [-1.254, -2.294, 14.802], [-3.589, -1.372, 14.796], [1.034, -10.274, 14.825], [-5.49, -1.837, 16.801], [-3.19, -2.734, 16.797], [-0.881, -3.624, 16.782], [-4.732, -4.517, 16.77], [-2.419, -5.402, 16.769], [-0.117, -6.286, 16.753], [-3.959, -7.17, 16.756], [-1.659, -8.057, 16.747], [0.658, -8.935, 16.784], [-3.162, -9.822, 16.778], [-3.959, -0.059, 16.795], [-1.644, -0.944, 16.797], [-5.112, -3.179, 18.804], [-2.811, -4.07, 18.803], [-0.501, -4.962, 18.807], [-4.35, -5.845, 18.803], [-2.036, -6.731, 18.809], [0.272, -7.616, 18.806], [-3.564, -8.499, 18.816], [-1.255, -9.385, 18.821], [1.056, -10.271, 18.81], [-5.868, -0.503, 18.808], [-3.558, -1.396, 18.811], [-1.257, -2.291, 18.806], [-4.736, -4.523, 20.844], [-2.439, -5.408, 20.855], [-0.121, -6.299, 20.866], [-3.963, -7.175, 20.868], [-1.645, -8.058, 20.866], [0.671, -8.941, 20.869], [-3.17, -9.822, 20.85], [-3.933, -0.057, 20.842], [-1.628, -0.946, 20.836], [-5.472, -1.843, 20.822], [-3.185, -2.737, 20.813], [-0.893, -3.632, 20.823]]}}, {"contact_face": "(110)", "contact_strains_percent": [1.2, -4.6], "area_angstrom2": 49.2, "formula": "C54Cr62Si61", "electron_barrier_eV": 1.81, "hole_barrier_eV": 1.33, "interface_energy_J_per_m2": 2.36, "rough_electron_barrier_at_the_opposite_face_eV": 0.64, "k_mesh": [4, 4, 1], "largest_force_eV_per_angstrom": 0.059, "relaxation_settled": true, "thickest_mixed_layer_angstrom": 0.4, "contact_atoms": 62, "contact_atoms_over_3.6_angstrom_from_the_semiconductors": 41, "structure_from_the_learned_potential": {"lattice_angstrom": [[-6.152, 0.0, 0.0], [1.538, -7.991, 0.0], [-2.693, -0.48, 38.912]], "species": ["Cr", "Cr", "Cr", "Cr", "Cr", "Cr", "Cr", "Cr", "Cr", "Si", "Cr", "Cr", "Cr", "Cr", "Cr", "Cr", "Cr", "Cr", "Si", "Si", "Si", "Si", "Si", "Si", "C", "C", "C", "C", "C", "C", "Si", "Si", "Si", "Si", "Si", "Si", "C", "C", "C", "C", "C", "C", "Si", "Si", "Si", "Si", "Si", "Si", "C", "C", "C", "C", "C", "C", "Si", "Si", "Si", "Si", "Si", "Si", "C", "C", "C", "C", "C", "C", "Si", "Si", "Si", "Si", "Si", "Si", "C", "C", "C", "C", "C", "C", "Si", "Si", "Si", "Si", "Si", "Si", "C", "C", "C", "C", "C", "C", "Si", "Si", "Si", "Si", "Si", "Si", "C", "C", "C", "C", "C", "C", "Si", "Si", "Si", "Si", "Si", "Si", "C", "C", "C", "C", "C", "C", "Si", "Si", "Si", "Si", "Si", "Si", "C", "C", "C", "C", "C", "C", "Si", "Si", "Si", "Si", "Si", "Si", "Cr", "Cr", "Cr", "Cr", "Cr", "Cr", "Cr", "Cr", "Cr", "Cr", "Cr", "Cr", "Cr", "Cr", "Cr", "Cr", "Cr", "Cr", "Cr", "Cr", "Cr", "Cr", "Cr", "Cr", "Cr", "Cr", "Cr", "Cr", "Cr", "Cr", "Cr", "Cr", "Cr", "Cr", "Cr", "Cr", "Cr", "Cr", "Cr", "Cr", "Cr", "Cr", "Cr", "Cr", "Cr"], "cartesian_positions_angstrom": [[-1.873, -0.976, -16.281], [0.338, -1.939, -16.199], [-1.386, -3.705, -16.17], [-4.046, -0.115, -16.175], [-4.728, -7.225, -16.142], [-3.616, -2.8, -16.129], [-3.088, -5.452, -16.105], [-0.842, -6.33, -16.073], [0.857, -4.574, -16.069], [-1.64, -2.237, -14.347], [-5.98, -0.669, -14.284], [-3.854, -1.412, -14.185], [-0.482, -7.726, -14.117], [-1.192, -5.018, -14.082], [-4.988, -5.935, -14.051], [-2.804, -6.823, -14.021], [-3.346, -4.01, -13.988], [0.477, -3.292, -13.992], [1.334, -7.596, -12.313], [-1.512, -3.301, -12.3], [-3.307, -0.117, -12.239], [-3.046, -5.436, -12.218], [-4.419, -2.561, -12.214], [0.172, -5.11, -12.184], [-1.534, -2.72, -10.46], [1.503, -7.958, -10.44], [-3.111, -0.003, -10.39], [-3.071, -5.347, -10.358], [-4.594, -2.648, -10.355], [0.032, -5.31, -10.339], [-1.554, -0.912, -9.839], [-4.646, -0.869, -9.756], [-1.522, -6.22, -9.749], [-3.068, -3.562, -9.74], [0.015, -3.537, -9.734], [-4.609, -6.22, -9.712], [-1.543, -0.903, -7.932], [-4.631, -0.88, -7.882], [-1.531, -6.22, -7.877], [-3.072, -3.558, -7.873], [0.002, -3.545, -7.868], [-4.61, -6.22, -7.855], [-3.08, -1.775, -7.253], [0.001, -7.12, -7.245], [-0.01, -1.772, -7.239], [-1.532, -4.442, -7.23], [-3.071, -7.104, -7.226], [-4.613, -4.439, -7.225], [0.0, -7.109, -5.358], [-1.536, -4.442, -5.349], [-3.073, -7.104, -5.347], [-4.614, -4.44, -5.346], [-0.004, -1.773, -5.354], [-3.076, -1.775, -5.362], [-4.614, -6.218, -4.72], [-0.0, -3.55, -4.719], [-1.536, -6.218, -4.718], [-3.075, -3.551, -4.72], [-4.614, -0.889, -4.721], [-1.541, -0.889, -4.719], [-4.614, -6.215, -2.836], [0.0, -3.552, -2.836], [-1.538, -6.215, -2.836], [-3.076, -3.552, -2.836], [-4.614, -0.888, -2.836], [-1.538, -0.888, -2.836], [-3.076, -5.327, -2.205], [-4.614, -2.664, -2.205], [0.0, -5.327, -2.205], [-1.538, -2.664, -2.205], [-1.538, -7.991, -2.205], [0.0, 0.0, -2.205], [-3.076, -5.327, -0.312], [-4.614, -2.664, -0.312], [0.0, -5.327, -0.312], [-1.538, -2.664, -0.312], [-1.538, -7.991, -0.312], [0.0, 0.0, -0.312], [-4.614, -6.215, 0.312], [0.0, -3.552, 0.312], [-1.538, -6.215, 0.312], [-3.076, -3.552, 0.312], [-4.614, -0.888, 0.312], [-1.538, -0.888, 0.312], [-4.614, -6.215, 2.199], [0.0, -3.552, 2.199], [-1.538, -6.215, 2.199], [-3.076, -3.552, 2.199], [-4.614, -0.888, 2.199], [-1.538, -0.888, 2.199], [0.0, -7.103, 2.83], [-1.538, -4.44, 2.83], [-3.076, -7.103, 2.83], [-4.614, -4.44, 2.83], [0.0, -1.776, 2.83], [-3.076, -1.776, 2.83], [-0.002, -7.1, 4.722], [-1.536, -4.436, 4.728], [-3.077, -7.103, 4.728], [-4.612, -4.44, 4.724], [0.002, -1.775, 4.723], [-3.075, -1.776, 4.724], [-4.617, -6.215, 5.352], [0.006, -3.549, 5.351], [-1.539, -6.212, 5.351], [-3.078, -3.551, 5.353], [-4.612, -0.89, 5.354], [-1.536, -0.885, 5.345], [-1.534, -0.884, 7.226], [-1.54, -6.21, 7.237], [-4.625, -6.214, 7.24], [0.012, -3.543, 7.242], [-4.61, -0.891, 7.246], [-3.078, -3.556, 7.246], [-1.534, -2.659, 7.85], [-3.069, 0.004, 7.868], [-6.15, 0.001, 7.871], [-3.085, -5.34, 7.876], [-0.01, -5.316, 7.881], [-4.604, -2.66, 7.89], [-1.54, -2.657, 9.727], [-3.06, 0.007, 9.738], [-3.098, -5.358, 9.769], [-6.144, -0.003, 9.764], [-0.031, -5.301, 9.779], [-4.604, -2.661, 9.831], [-3.047, -3.59, 10.384], [-1.527, -0.888, 10.405], [-4.667, -6.223, 10.412], [-0.031, -3.508, 10.425], [-4.575, -0.868, 10.451], [-1.551, -6.226, 10.473], [-4.35, -2.778, 12.386], [0.107, -4.711, 12.588], [-3.71, -5.463, 12.613], [-0.416, -1.926, 12.692], [-2.617, -1.008, 12.709], [-2.062, -3.687, 12.7], [0.656, -7.273, 12.728], [-4.804, -0.104, 12.82], [-1.579, -6.388, 12.859], [-4.075, -4.155, 14.611], [-0.072, -3.251, 14.606], [-2.4, -2.386, 14.618], [-4.58, -1.502, 14.675], [0.434, -5.917, 14.688], [-1.814, -5.024, 14.678], [-0.646, -0.605, 14.709], [-3.545, -6.804, 14.752], [-1.302, -7.716, 14.757], [-2.606, -1.052, 16.698], [-0.39, -1.94, 16.684], [-4.314, -2.826, 16.683], [-2.088, -3.706, 16.674], [0.14, -4.59, 16.692], [-3.786, -5.482, 16.706], [-1.559, -6.364, 16.714], [0.652, -7.258, 16.722], [-4.824, -0.162, 16.718], [-2.349, -2.383, 18.707], [-0.13, -3.271, 18.708], [-4.056, -4.155, 18.716], [-1.834, -5.041, 18.73], [0.395, -5.927, 18.735], [-3.532, -6.814, 18.729], [-1.311, -7.703, 18.725], [-0.63, -0.602, 18.719], [-4.567, -1.494, 18.713], [-2.092, -3.713, 20.744], [0.115, -4.606, 20.753], [-3.799, -5.49, 20.777], [-1.574, -6.368, 20.772], [0.661, -7.258, 20.756], [-4.8, -0.151, 20.737], [-2.579, -1.04, 20.718], [-0.394, -1.943, 20.724], [-4.326, -2.833, 20.721]]}, "structure_relaxed_in_r2scan": {"lattice_angstrom": [[-6.152, 0.0, 0.0], [1.538, -7.991, 0.0], [-2.735, -0.443, 38.982]], "species": ["Cr", "Cr", "Cr", "Cr", "Cr", "Cr", "Cr", "Cr", "Cr", "Si", "Cr", "Cr", "Cr", "Cr", "Cr", "Cr", "Cr", "Cr", "Si", "Si", "Si", "Si", "Si", "Si", "C", "C", "C", "C", "C", "C", "Si", "Si", "Si", "Si", "Si", "Si", "C", "C", "C", "C", "C", "C", "Si", "Si", "Si", "Si", "Si", "Si", "C", "C", "C", "C", "C", "C", "Si", "Si", "Si", "Si", "Si", "Si", "C", "C", "C", "C", "C", "C", "Si", "Si", "Si", "Si", "Si", "Si", "C", "C", "C", "C", "C", "C", "Si", "Si", "Si", "Si", "Si", "Si", "C", "C", "C", "C", "C", "C", "Si", "Si", "Si", "Si", "Si", "Si", "C", "C", "C", "C", "C", "C", "Si", "Si", "Si", "Si", "Si", "Si", "C", "C", "C", "C", "C", "C", "Si", "Si", "Si", "Si", "Si", "Si", "C", "C", "C", "C", "C", "C", "Si", "Si", "Si", "Si", "Si", "Si", "Cr", "Cr", "Cr", "Cr", "Cr", "Cr", "Cr", "Cr", "Cr", "Cr", "Cr", "Cr", "Cr", "Cr", "Cr", "Cr", "Cr", "Cr", "Cr", "Cr", "Cr", "Cr", "Cr", "Cr", "Cr", "Cr", "Cr", "Cr", "Cr", "Cr", "Cr", "Cr", "Cr", "Cr", "Cr", "Cr", "Cr", "Cr", "Cr", "Cr", "Cr", "Cr", "Cr", "Cr", "Cr"], "cartesian_positions_angstrom": [[-1.842, -0.984, -16.266], [0.353, -1.958, -16.156], [-1.361, -3.728, -16.177], [-4.042, -0.126, -16.167], [-4.711, -7.245, -16.139], [-3.555, -2.811, -16.103], [-3.06, -5.472, -16.099], [-0.816, -6.348, -16.095], [0.892, -4.604, -16.087], [-1.605, -2.244, -14.346], [-5.94, -0.667, -14.24], [-3.808, -1.434, -14.164], [-0.459, -7.741, -14.099], [-1.171, -5.033, -14.064], [-4.981, -5.958, -14.057], [-2.778, -6.828, -14.07], [-3.339, -4.041, -13.987], [0.478, -3.326, -14.013], [1.314, -7.606, -12.296], [-1.512, -3.32, -12.319], [-3.337, -0.073, -12.264], [-3.037, -5.476, -12.226], [-4.433, -2.578, -12.231], [0.204, -5.126, -12.19], [-1.527, -2.719, -10.476], [1.5, -7.95, -10.424], [-3.117, 0.008, -10.396], [-3.07, -5.345, -10.355], [-4.592, -2.642, -10.362], [0.04, -5.302, -10.336], [-1.562, -0.907, -9.855], [-4.644, -0.864, -9.765], [-1.522, -6.214, -9.756], [-3.065, -3.559, -9.759], [0.018, -3.534, -9.745], [-4.604, -6.216, -9.712], [-1.544, -0.9, -7.932], [-4.632, -0.878, -7.881], [-1.527, -6.215, -7.874], [-3.07, -3.553, -7.878], [0.004, -3.542, -7.869], [-4.608, -6.216, -7.848], [-3.08, -1.772, -7.258], [0.002, -7.118, -7.247], [-0.011, -1.77, -7.244], [-1.532, -4.439, -7.236], [-3.068, -7.103, -7.23], [-4.61, -4.437, -7.231], [0.0, -7.112, -5.355], [-1.536, -4.441, -5.349], [-3.071, -7.104, -5.346], [-4.613, -4.439, -5.346], [-0.005, -1.774, -5.353], [-3.077, -1.775, -5.362], [-4.613, -6.218, -4.721], [0.0, -3.55, -4.719], [-1.535, -6.217, -4.718], [-3.075, -3.55, -4.721], [-4.615, -0.888, -4.721], [-1.54, -0.89, -4.719], [-4.614, -6.215, -2.836], [0.0, -3.552, -2.836], [-1.538, -6.215, -2.836], [-3.076, -3.552, -2.836], [-4.614, -0.888, -2.836], [-1.538, -0.888, -2.836], [-3.076, -5.327, -2.205], [-4.614, -2.664, -2.205], [0.0, -5.327, -2.205], [-1.538, -2.664, -2.205], [-1.538, -7.991, -2.205], [0.0, 0.0, -2.205], [-3.076, -5.327, -0.312], [-4.614, -2.664, -0.312], [0.0, -5.327, -0.312], [-1.538, -2.664, -0.312], [-1.538, -7.991, -0.312], [0.0, 0.0, -0.312], [-4.614, -6.215, 0.312], [0.0, -3.552, 0.312], [-1.538, -6.215, 0.312], [-3.076, -3.552, 0.312], [-4.614, -0.888, 0.312], [-1.538, -0.888, 0.312], [-4.614, -6.215, 2.199], [0.0, -3.552, 2.199], [-1.538, -6.215, 2.199], [-3.076, -3.552, 2.199], [-4.614, -0.888, 2.199], [-1.538, -0.888, 2.199], [0.0, -7.103, 2.83], [-1.538, -4.44, 2.83], [-3.076, -7.103, 2.83], [-4.614, -4.44, 2.83], [0.0, -1.776, 2.83], [-3.076, -1.776, 2.83], [0.0, -7.107, 4.719], [-1.534, -4.445, 4.724], [-3.075, -7.108, 4.723], [-4.61, -4.446, 4.719], [0.004, -1.78, 4.718], [-3.074, -1.781, 4.722], [-4.614, -6.22, 5.356], [0.007, -3.554, 5.351], [-1.537, -6.22, 5.358], [-3.074, -3.557, 5.354], [-4.612, -0.892, 5.356], [-1.534, -0.891, 5.349], [-1.532, -0.894, 7.229], [-1.54, -6.218, 7.244], [-4.619, -6.218, 7.24], [0.012, -3.551, 7.234], [-4.61, -0.892, 7.244], [-3.072, -3.559, 7.243], [-1.527, -2.668, 7.864], [-3.066, -0.007, 7.879], [-6.152, -0.001, 7.879], [-3.083, -5.338, 7.888], [-0.004, -5.321, 7.88], [-4.604, -2.665, 7.882], [-1.527, -2.661, 9.745], [-3.061, 0.002, 9.762], [-3.083, -5.337, 9.78], [-6.151, 0.003, 9.778], [-0.008, -5.312, 9.768], [-4.602, -2.653, 9.797], [-3.059, -3.567, 10.414], [-1.529, -0.893, 10.439], [-4.642, -6.207, 10.446], [-0.002, -3.527, 10.428], [-4.588, -0.873, 10.457], [-1.534, -6.215, 10.474], [-4.358, -2.768, 12.523], [0.058, -4.6, 12.685], [-3.77, -5.455, 12.704], [-0.427, -1.862, 12.725], [-2.617, -0.964, 12.759], [-2.136, -3.647, 12.76], [0.662, -7.207, 12.793], [-4.831, -0.11, 12.841], [-1.603, -6.343, 12.881], [-4.083, -4.118, 14.683], [-0.123, -3.244, 14.681], [-2.391, -2.348, 14.678], [-4.595, -1.469, 14.712], [0.393, -5.911, 14.742], [-1.842, -5.002, 14.769], [-0.668, -0.58, 14.749], [-3.552, -6.767, 14.794], [-1.344, -7.69, 14.802], [-2.627, -1.028, 16.762], [-0.407, -1.916, 16.74], [-4.332, -2.798, 16.748], [-2.101, -3.682, 16.745], [0.123, -4.566, 16.766], [-3.815, -5.455, 16.769], [-1.578, -6.343, 16.777], [0.632, -7.235, 16.775], [-4.846, -0.136, 16.773], [-2.363, -2.361, 18.78], [-0.143, -3.249, 18.78], [-4.062, -4.133, 18.792], [-1.851, -5.022, 18.799], [0.381, -5.906, 18.812], [-3.553, -6.794, 18.796], [-1.333, -7.682, 18.796], [-0.648, -0.582, 18.791], [-4.59, -1.474, 18.783], [-2.092, -3.693, 20.826], [0.108, -4.584, 20.82], [-3.808, -5.468, 20.847], [-1.595, -6.348, 20.844], [0.643, -7.238, 20.831], [-4.824, -0.129, 20.817], [-2.602, -1.02, 20.798], [-0.412, -1.921, 20.815], [-4.337, -2.81, 20.804]]}}], "notes_on_the_results": {"notes": ["the chemical potentials given are in the middle of the range that the two crystals allow; the search could add or remove atoms at those, as if from a reservoir, and the interface energy includes what that gained; had the two crystals been their only source, with pure elements left over, the same cells would give about 2.7 J/m², or less if those elements reacted in turn"]}, "run_times": ["structure search with the learned potential PET-MAD, 8 runs (151 to 236 atoms): 673 to 1,225 s each on 16 vCPUs (AMD EPYC, Intel Xeon).", "r²SCAN relaxation in our DFT code, 3 runs (158 to 236 atoms): 180 to 500 s each on 16 vCPUs (AMD EPYC, Intel Xeon).", "r²SCAN single point in our DFT code (158 atoms): 706 s on 16 vCPUs (AMD EPYC).", "r²SCAN single point in our DFT code, 2 runs (177 to 236 atoms): 144 to 360 s each on 16 vCPUs (AMD EPYC)."]}